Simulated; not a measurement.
{"formula": "C10H12N2O3S", "space_group": "P-1", "property": "orbital make-up of the electronic states", "method": {"name": "r²SCAN+rVV10, with Löwdin's projections of the states", "program": "our DFT code", "known_error": "In our tests on 61 crystals, our DFT code and VASP agreed within 0.05 eV on a centre and 1 point on a share nine times in ten, but another choice of orbitals often changes a share by 10 to 60% of itself, and typically moves a centre by 0.1 eV, or by 0.3 for an early metal's d and 0.7 for a metal's p."}, "notes": ["Our DFT code projects the states on free atoms' orbitals, made orthogonal by Löwdin's method, and our own script averages over energy, so counts and shares are approximate.", "A shell's centre is the mean energy of the middle 80% of its filled states, over all its element's atoms, and its marks are the means around their 10% and 90% points. Its count includes its share of the bonds, so a formally empty shell has one too.", "Energies are from the valence-band top, and states are counted down to −12 eV. A shell may have gaps between its marks, so its centre is a mean and needn't be a level. Weight in a distant band can pull a mark far out, and the centre too.", "The shares of the highest filled and the lowest empty state are means over any states that are degenerate with them. Those within 0.3 eV can differ, since a flatter band nearby can outweigh that state.", "The rest of the states lies in shells that aren't named, such as most elements' outer s, or in no orbital, as between the atoms.", "The remaining notes are on the crystal's structure and ground state.", "In a crystal of molecules, the gap in r²SCAN+rVV10 was typically 35 to 45% narrower than by G₀W₀ in our tests."], "caution": "Some of these results are doubtful; see the notes after them.", "values": {"filled_shells": {"C 2p": {"electrons_per_atom": 2.8, "centre_eV": -4.75, "lower_mark_eV": -9.3, "upper_mark_eV": -1.3}, "H 1s": {"electrons_per_atom": 0.7, "centre_eV": -5.2, "lower_mark_eV": -10.0, "upper_mark_eV": -2.8}, "O 2p": {"electrons_per_atom": 4.7, "centre_eV": -3.77, "lower_mark_eV": -7.2, "upper_mark_eV": -1.2}, "N 2p": {"electrons_per_atom": 3.7, "centre_eV": -5.56, "lower_mark_eV": -11.1, "upper_mark_eV": -0.9}, "S 3p": {"electrons_per_atom": 1.4, "centre_eV": -7.8, "lower_mark_eV": -11.3, "upper_mark_eV": -4.2}}, "shares_within_0.3_eV_of_the_valence_band_top_percent": {"C 2p": 67, "N 2p": 23, "O 2p": 8, "the rest": 2}, "shares_within_0.3_eV_of_the_conduction_band_bottom_percent": {"C 2p": 73, "O 2p": 12, "N 2p": 8, "S 3p": 1, "H 1s": 1, "the rest": 5}, "shares_of_the_highest_filled_state_percent": {"C 2p": 71, "N 2p": 21, "O 2p": 5, "the rest": 2}, "shares_of_the_lowest_empty_state_percent": {"C 2p": 74, "O 2p": 12, "N 2p": 7, "S 3p": 1, "H 1s": 1, "the rest": 5}}, "structure": {"cell": {"a": 6.971, "b": 7.388, "c": 10.933, "alpha": 87.84, "beta": 80.17, "gamma": 67.69}, "sites": [["C", "2i", 0.0213, 0.2221, 0.4163], ["C", "2i", 0.081, 0.2612, 0.5247], ["C", "2i", 0.1642, 0.1767, 0.3065], ["C", "2i", 0.2548, 0.4142, 0.8593], ["C", "2i", 0.3325, 0.5806, 0.8357], ["C", "2i", 0.2859, 0.2539, 0.5228], ["C", "2i", 0.3558, 0.3031, 0.6323], ["C", "2i", 0.3685, 0.1675, 0.3034], ["C", "2i", 0.3966, 0.2458, 0.9268], ["C", "2i", 0.4275, 0.2055, 0.4108], ["H", "2i", 0.1373, 0.7722, 0.5796], ["H", "2i", 0.099, 0.4741, 0.9162], ["H", "2i", 0.116, 0.1459, 0.2231], ["H", "2i", 0.2137, 0.6824, 0.3651], ["H", "2i", 0.2485, 0.6837, 0.7711], ["H", "2i", 0.3004, 0.6592, 0.924], ["H", "2i", 0.4096, 0.3031, 0.0142], ["H", "2i", 0.3317, 0.1326, 0.9474], ["H", "2i", 0.5001, 0.5283, 0.8003], ["H", "2i", 0.4148, 0.8016, 0.5894], ["H", "2i", 0.4814, 0.1298, 0.2181], ["H", "2i", 0.4463, 0.8192, 0.1284], ["O", "2i", 0.1181, 0.0473, 0.7751], ["O", "2i", 0.1398, 0.6344, 0.1372], ["O", "2i", 0.4723, 0.6843, 0.3736], ["N", "2i", 0.065, 0.6851, 0.3659], ["N", "2i", 0.2134, 0.345, 0.743], ["S", "2i", 0.0224, 0.2556, 0.7647]], "relaxed_in": "r²SCAN+rVV10", "starting_structure": "a measured one from the Crystallography Open Database"}, "ground_state": {"method": "r²SCAN+rVV10", "program": "our DFT code", "energy_above_hull_meV_per_atom": 211, "magnetic_order": "none"}, "notes_on_the_results": {"notes": ["What a shell has below the lowest energy that is counted, as in the 2s bands of N, O and F, is left out, so its count can be short. That limit may run through a band here, so the marks and centres of H 1s, N 2p and S 3p may depend on it.", "The remaining notes are on the crystal's structure and ground state.", "Its volume ends 8% smaller than in the measured structure from which it began. The calculation leaves out thermal and zero-point expansion."]}, "run_times": {"this_property": ["Our DFT code, r²SCAN+rVV10 single point with density of states (56 atoms, 48 k-points, 432-point k-mesh for the density of states): 1.8 min on 16 vCPUs (Intel Xeon)."]}}